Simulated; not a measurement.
{"molecule": "Ru(PF3)5", "what": "How pentakis(trifluorophosphine)ruthenium ionises, takes up an electron and breaks into ions, in the gas", "formula": "F15P5Ru", "ligands": {"PF3": "trifluorophosphine"}, "about": "Each species is calculated as one molecule in vacuum, in its lowest form found. Molecules are chosen to fill series, and some have never been made.", "series": ["The ions of Ru(CO)₅₋ₙ(PF3)ₙ, in the gas", "The ions of Ru(PF3)ₙ, in the gas", "Ions by the loss of PF3 from Ru(PF3)ₙ, in the gas"], "method": {"program": "PySCF 2.15.1, with density fitting. Our own code converges most of its orbitals, by direct minimisation, moves the atoms, and does some of its sums in a faster order.", "structures": "Relaxed in ωB97X-D3(BJ) and def2-TZVP (def2-SVP on C and H past 12 atoms), with core potentials beyond Kr, and with diffuse s and p functions for an anion. Differences of its forces gave the harmonic vibrations. Hirshfeld's charges and spins rest on spherical, spin-restricted Hartree–Fock atoms in their ground configurations, with fractional fillings.", "search": "A neutral's shapes, conformers and spins were searched with the learned potential OrbMol-v2, and then with DFT. Each ion was relaxed in its likely spins, first in def2-SVP, from the neutral's structure, from forms that the potential proposed and, with up to 8 atoms, from stretched and bent ones. It's the lowest form that any start reached, even if its bonds changed. Other isomers weren't searched for, and may lie lower.", "energies": "Differences of single points on those structures, with all electrons and scalar relativity (X2C), in x2c-TZVPPall with diffuse s, p and d functions (on H, x2c-TZVPall with a diffuse s). Each electronic state is the lowest found in ωB97X-D3(BJ), and the other methods start from it. Open shells are unrestricted, and so is a singlet where that was found to lower it. The main method is ωB97M-V, whose VV10 term is added after convergence, and B2GP-PLYP is a double hybrid. Each species has the spin that is lowest in ωB97M-V, unless all three other functionals put another lower. PBE0, and r²SCAN more so, tend to spread a hole or an extra electron too widely, which makes such ions too stable. An anion counts only if it holds its electron, in ωB97M-V and at its own structure, since the energy of one that doesn't depends on the basis.", "shared_terms": "Every method's value includes the same spin–orbit shift, from two-component X2C with Boettger's screening, in a split-valence basis, with 30% exact and 70% non-collinear Slater exchange, whose spin part is scaled where a transition metal's spin would otherwise change. In tests that scaling itself lowered a state by up to 0.14 eV (2% of an ionisation energy), and which states had it isn't recorded. The shift can also miss much of a degenerate level's lowering, which matters most in small radicals of heavy metals. Adiabatic values and thresholds are for 0 K, with the same unscaled zero-point energies. Vertical ones have none. An affinity is positive where the anion lies below the neutral.", "neutrals_whose_search_was_refined_in_PBE0-D3(BJ)_in_dft": ["Ru(PF3)5", "Ru(PF3)4", "PF3"]}, "checks_against_measurements": ["On 24 measured vertical ionisation energies of transition metals' compounds (d⁰ and d¹⁰ halides and oxides, metallocenes and two carbonyls), ωB97M-V is off by a mean of 0.22 eV (2.3%), which passes the limit of 5% that was set beforehand, as do its trends. It had no case like this one, so this counts as unchecked.", "On 23 measured adiabatic ionisation energies of transition metals' compounds (small oxides, carbonyls, Cp compounds and three monofluorides), ωB97M-V is off by a mean of 0.22 eV (2.9%), which passes the limit of 5% that was set beforehand, as do its trends. It had no case like this one, so this counts as unchecked.", "On 36 measured adiabatic electron affinities of transition metals' compounds (mostly oxides and carbonyls, with only two halides), ωB97M-V is off by a mean of 0.20 eV (9.8%), which passes the limit of 12% that was set beforehand, as do its trends. It had no case like this one, so this counts as unchecked.", "On 14 measured vertical detachment energies (two thirds of them of metal halides' closed-shell anions), ωB97M-V is off by a mean of 0.13 eV (2.7%), but that is too few to judge. It gave no value for 1 more. Its mean signed error is -2.0%, and its largest is 0.22 eV. Its differences between related molecules are 17% off, and 5 of the 5 that are clearly not zero have the right sign. The other methods' mean errors are PBE0-D3(BJ) 11.1% on 14, r²SCAN-D4 15.0% on 14, B2GP-PLYP-D3(BJ) 5.4% on 14, CCSD(T) 1.2% on 14.", "On 16 measured thresholds of dissociative ionisation (of halomethanes, three hydrides and three carbonyls), ωB97M-V is off by a mean of 0.25 eV (2.1%), which passes the limit of 3% that was set beforehand, as do its trends. It had no case like this one, so this counts as unchecked.", "Vertical affinities and the other thresholds have no check of their own."], "check_of_the_search": "120 of these molecules, of up to 25 atoms, were drawn at random and calculated again from other starts, with twice the search. Of 63 main-group ones, 59 kept their ionisation energies and adiabatic affinity within 0.05 eV (about 0.5% of an ionisation energy), and in 1 a value changed by over 0.2 eV or only one search found the ion. Of 57 with a transition metal, 54 kept their ionisation energies and adiabatic affinity within 0.05 eV (about 0.5% of an ionisation energy), and in none a value changed by over 0.2 eV or only one search found the ion.", "check_in_a_second_code": "Psi4 1.11 repeated ωB97M-V's single points for 56 small molecules drawn at random, from its own first guess and with no search for the electronic state. Of 99 adiabatic ionisation energies and affinities, 88 agree within 0.02 eV (about 0.2% of an ionisation energy, or 1% of an affinity), and 9 differ by over 0.1 eV. In 8 of those Psi4's total energies are the higher, as they would be if it stopped in a higher state. The median difference is 0.3 meV. ", "doubts": ["Some of these results are doubtful; see the notes after them."], "ionisation": {"vertical_ionisation_energy": {"eV": {"ωB97M-V": 9.09, "PBE0-D3(BJ)": 9.02, "r²SCAN-D4": 8.86, "B2GP-PLYP-D3(BJ)": 9.38}, "agreement": "They agree on its sign, and span 0.52 eV (6% of ωB97M-V's).", "of_which_eV": {"spin–orbit": -0.03}}, "adiabatic_ionisation_energy": {"eV": {"ωB97M-V": 7.77, "PBE0-D3(BJ)": 7.72, "r²SCAN-D4": 7.65, "B2GP-PLYP-D3(BJ)": 8.01}, "agreement": "They agree on its sign, and span 0.36 eV (5% of ωB97M-V's).", "of_which_eV": {"zero-point": 0.03, "spin–orbit": 0.0}}, "the_ion's_relaxation_from_the_neutral's_structure_in_ωB97M-V_eV": -1.38, "the_orbital_that_is_emptied_in_ωB97M-V": {"percent_on": {"Ru 4d": 49, "P 3p": 22, "F 2p": 11, "P 3s": 10, "beyond the free atoms' filled and partly filled shells": 6}, "rms_radius_Å": 1.8, "without_that_electron_it_is_a": "doublet"}}, "attachment": {"adiabatic_electron_affinity": {"eV": {"ωB97M-V": 1.29, "PBE0-D3(BJ)": 1.36, "r²SCAN-D4": 1.46, "B2GP-PLYP-D3(BJ)": 1.34}, "agreement": "They agree on its sign, and span 0.17 eV (13% of ωB97M-V's).", "of_which_eV": {"zero-point": 0.11, "spin–orbit": 0.0}}, "anion's_vertical_detachment_energy": {"eV": {"ωB97M-V": 2.94, "PBE0-D3(BJ)": 3.08, "r²SCAN-D4": 3.02, "B2GP-PLYP-D3(BJ)": 3.15}, "agreement": "They agree on its sign, and span 0.21 eV (7% of ωB97M-V's).", "of_which_eV": {"spin–orbit": 0.0}}, "the_extra_electron's_orbital_in_the_relaxed_anion_in_ωB97M-V": {"percent_on": {"P 3p": 29, "Ru 4d": 27, "P 3s": 20, "F 2p": 13, "beyond the free atoms' filled and partly filled shells": 8}, "rms_radius_Å": 2.1, "without_that_electron_it_is_a": "singlet"}, "notes": ["At the neutral's structure, Ru(PF3)5⁻ isn't bound in these calculations, so no vertical affinity is given."]}, "breaking": {"a_threshold_is": "The least energy that an electron has to bring, for two parts at rest in their lowest forms. An ion can appear later than that, since no barrier or rate of breaking is calculated, and attachment happens only at the molecule's resonances, which aren't calculated either. A negative threshold means that the step gives out energy. To break a bond into neutrals or an ion pair, an electron usually has to excite the molecule first, which can take several eV more than the energy given. Only the breaks that are listed were calculated, and another, such as one within a ligand or the loss of H2 or HX, may need less.", "breaks": [{"parts": [{"species": "Ru(PF3)4", "name": "tetrakis(trifluorophosphine)ruthenium", "spins": {"Ru(PF3)4": "singlet", "Ru(PF3)4⁺": "doublet", "Ru(PF3)4⁻": "doublet"}, "in_ωB97M-V_eV": {"adiabatic ionisation energy": 7.39, "adiabatic electron affinity": 2.9}}, {"species": "PF3", "name": "phosphorus trifluoride", "spins": {"PF3": "singlet", "PF3⁺": "doublet", "PF3⁻": "doublet"}, "in_ωB97M-V_eV": {"adiabatic ionisation energy": 11.4, "adiabatic electron affinity": -0.36}}], "thresholds": [{"bond dissociation energy at 0 K": "Ru(PF3)5 → Ru(PF3)4 + PF3", "eV": {"ωB97M-V": 1.84, "PBE0-D3(BJ)": 1.93, "r²SCAN-D4": 1.91, "B2GP-PLYP-D3(BJ)": 2.05}, "agreement": "They agree on its sign, and span 0.21 eV (11% of ωB97M-V's).", "of_which_eV": {"zero-point": -0.08, "spin–orbit": 0.0}}, {"dissociative ionisation": "e⁻ + Ru(PF3)5 → Ru(PF3)4⁺ + PF3 + 2 e⁻", "eV": {"ωB97M-V": 9.23, "PBE0-D3(BJ)": 9.36, "r²SCAN-D4": 9.41, "B2GP-PLYP-D3(BJ)": 9.86}, "agreement": "They agree on its sign, and span 0.63 eV (7% of ωB97M-V's).", "of_which_eV": {"zero-point": -0.06, "spin–orbit": 0.0}, "dissociation_energy_of_Ru(PF3)5⁺_into_these_in_ωB97M-V_eV": 1.46}, {"dissociative ionisation": "e⁻ + Ru(PF3)5 → Ru(PF3)4 + PF3⁺ + 2 e⁻", "eV": {"ωB97M-V": 13.24, "PBE0-D3(BJ)": 13.11, "r²SCAN-D4": 12.93, "B2GP-PLYP-D3(BJ)": 13.3}, "agreement": "They agree on its sign, and span 0.37 eV (3% of ωB97M-V's).", "of_which_eV": {"zero-point": -0.05, "spin–orbit": 0.0}, "dissociation_energy_of_Ru(PF3)5⁺_into_these_in_ωB97M-V_eV": 5.47}, {"dissociative attachment": "e⁻ + Ru(PF3)5 → Ru(PF3)4⁻ + PF3", "eV": {"ωB97M-V": -1.06, "PBE0-D3(BJ)": -1.0, "r²SCAN-D4": -1.05, "B2GP-PLYP-D3(BJ)": -0.95}, "agreement": "They agree on its sign, and span 0.11 eV (10% of ωB97M-V's).", "of_which_eV": {"zero-point": -0.15, "spin–orbit": 0.0}, "dissociation_energy_of_Ru(PF3)5⁻_into_these_in_ωB97M-V_eV": 0.24}, {"dissociative attachment": "e⁻ + Ru(PF3)5 → Ru(PF3)4 + PF3⁻", "eV": {"ωB97M-V": 2.2, "PBE0-D3(BJ)": 2.13, "r²SCAN-D4": 2.08, "B2GP-PLYP-D3(BJ)": 2.39}, "agreement": "They agree on its sign, and span 0.31 eV (14% of ωB97M-V's).", "of_which_eV": {"zero-point": -0.16, "spin–orbit": 0.0}, "dissociation_energy_of_Ru(PF3)5⁻_into_these_in_ωB97M-V_eV": 3.5}, {"ion pair": "e⁻ + Ru(PF3)5 → Ru(PF3)4⁺ + PF3⁻ + e⁻", "eV": {"ωB97M-V": 9.59, "PBE0-D3(BJ)": 9.56, "r²SCAN-D4": 9.58, "B2GP-PLYP-D3(BJ)": 10.2}, "agreement": "They agree on its sign, and span 0.64 eV (7% of ωB97M-V's).", "of_which_eV": {"zero-point": -0.14, "spin–orbit": 0.0}}]}], "notes": ["In ωB97M-V the lowest dissociative ionisation here is e⁻ + Ru(PF3)5 → Ru(PF3)4⁺ + PF3 + 2 e⁻, at 9.23 eV. It's the lowest in the other methods too.", "In ωB97M-V the lowest dissociative attachment here is e⁻ + Ru(PF3)5 → Ru(PF3)4⁻ + PF3, at -1.06 eV. It's the lowest in the other methods too."]}, "structures": [{"species": "Ru(PF3)5", "spin": "singlet", "in_ωB97X-D3(BJ)": {"parts": [{"part": "Ru", "count": 1, "Hirshfeld_charge_e": -0.09}, {"part": "PF3", "count": 2, "distances_Å": {"Ru–P": 2.215}, "Hirshfeld_charge_e": 0.08}, {"part": "PF3", "count": 3, "distances_Å": {"Ru–P": 2.2}, "Hirshfeld_charge_e": -0.02}], "angles_degrees": {"P–Ru–P": [90, 120, 180]}, "zero_point_energy_eV": 1.516, "atoms_Å": "Ru 0.000 0.000 0.000; F 3.009 0.745 -1.015; P 1.949 1.049 0.081; F 2.849 0.862 1.335; F 1.971 2.601 0.006; F -2.235 -2.008 -1.275; P -1.951 -1.050 -0.085; F -3.253 -0.203 -0.150; F -2.345 -1.999 1.081; F 0.344 -3.247 -0.081; P 1.042 -1.889 -0.430; F 2.430 -2.167 0.241; F 1.466 -2.259 -1.891; F 0.439 1.872 -2.642; P -0.635 1.308 -1.650; F -1.659 0.767 -2.705; F -1.357 2.667 -1.362; F 0.104 -0.287 3.276; P -0.399 0.590 2.081; F -1.881 0.741 2.565; F 0.154 1.959 2.608"}}, {"species": "Ru(PF3)5⁺", "spin": "doublet", "⟨S²⟩_in_ωB97M-V": 0.75, "starts_relaxed": {"by the learned potential": 20, "by DFT": 3}, "in_ωB97X-D3(BJ)": {"parts": [{"part": "Ru", "count": 1, "Hirshfeld_charge_e": 0.0, "Hirshfeld_spin": 0.6}, {"part": "PF3", "count": 4, "distances_Å": {"Ru–P": 2.272}, "Hirshfeld_charge_e": 0.21, "Hirshfeld_spin": 0.07}, {"part": "PF3", "count": 1, "distances_Å": {"Ru–P": 2.225}, "Hirshfeld_charge_e": 0.16, "Hirshfeld_spin": 0.09}], "angles_degrees": {"P–Ru–P": [89, 90, 93, 96, 98, 166, 170]}, "zero_point_energy_eV": 1.546, "atoms_Å": "Ru 0.000 0.000 0.000; F 2.948 1.103 -0.917; P 2.076 0.862 0.328; F 3.038 0.040 1.205; F 2.165 2.244 1.009; F -2.181 -2.173 -1.116; P -1.988 -1.087 -0.037; F -3.245 -0.226 -0.277; F -2.399 -1.856 1.230; F 0.689 -3.114 -0.685; P 0.904 -1.687 -1.226; F 2.433 -1.688 -1.438; F 0.416 -1.854 -2.676; F 0.545 2.239 -2.308; P -0.549 1.338 -1.690; F -1.118 0.679 -2.968; F -1.649 2.391 -1.421; F -0.036 1.287 3.000; P -0.774 1.357 1.650; F -2.237 1.181 2.107; F -0.740 2.874 1.385"}}, {"species": "Ru(PF3)5⁻", "spin": "doublet", "⟨S²⟩_in_ωB97M-V": 0.76, "starts_relaxed": {"by the learned potential": 16, "by DFT": 3}, "in_ωB97X-D3(BJ)": {"parts": [{"part": "Ru", "count": 1, "Hirshfeld_charge_e": -0.12, "Hirshfeld_spin": 0.35}, {"part": "PF3", "count": 1, "distances_Å": {"Ru–P": 2.164}, "Hirshfeld_charge_e": -0.12, "Hirshfeld_spin": 0.07}, {"part": "PF3", "count": 1, "distances_Å": {"Ru–P": 2.579}, "Hirshfeld_charge_e": -0.2, "Hirshfeld_spin": 0.43}, {"part": "PF3", "count": 3, "distances_Å": {"Ru–P": 2.18}, "Hirshfeld_charge_e": -0.18, "Hirshfeld_spin": 0.06}], "angles_degrees": {"P–Ru–P": [86, 88, 93, 94, 118, 120, 121, 179]}, "zero_point_energy_eV": 1.409, "atoms_Å": "Ru 0.000 0.000 0.000; F 2.877 0.895 -1.248; P 1.907 1.022 -0.008; F 3.008 0.733 1.089; F 1.982 2.596 0.097; F -2.219 -1.933 -1.444; P -2.257 -1.248 -0.015; F -3.290 -0.086 -0.337; F -3.450 -2.252 0.511; F 0.197 -3.310 -0.087; P 0.916 -1.933 -0.423; F 2.311 -2.309 0.235; F 1.356 -2.353 -1.888; F 0.169 2.094 -2.482; P -0.817 1.192 -1.621; F -1.576 0.574 -2.866; F -1.876 2.346 -1.371; F 0.494 0.153 3.265; P -0.433 0.599 2.054; F -1.806 0.247 2.773; F -0.426 2.133 2.464"}}], "notes_on_the_results": {"doubts": ["The double hybrid lies 0.61 eV outside the other functionals' range for e⁻ + Ru(PF3)5 → Ru(PF3)4⁺ + PF3⁻ + e⁻. Either side may be wrong, as where one determinant describes a species badly."]}, "run_times": ["ωB97X-D3(BJ) relaxations of a neutral species, with its vibrations, and its single points in four functionals and with spin–orbit coupling, and its ions at that structure, its Hartree–Fock orbitals and its dipole in small fields, in PySCF (21 atoms): 17,499 s on 32 vCPUs (Intel Xeon).", "search over the ions' shapes, conformers and spins, with the learned potential OrbMol-v2, 3 runs (4 to 21 atoms): 19 to 75 s each on 4 vCPUs (AMD EPYC).", "ωB97X-D3(BJ) relaxations of a cation, with its vibrations, and its single points in four functionals and with spin–orbit coupling, in PySCF (21 atoms): 10,225 s on 32 vCPUs (AMD EPYC).", "ωB97X-D3(BJ) relaxations of an anion, with its vibrations, and its single points in four functionals and with spin–orbit coupling, in PySCF (21 atoms): 15,683 s on 32 vCPUs (AMD EPYC).", "ωB97X-D3(BJ) relaxations of a neutral species, with its vibrations, and its single points in four functionals and with spin–orbit coupling, and its ions at that structure, its Hartree–Fock orbitals and its dipole in small fields, in PySCF (17 atoms): 5,528 s on 16 vCPUs (AMD EPYC).", "ωB97X-D3(BJ) relaxations of a cation, with its vibrations, and its single points in four functionals and with spin–orbit coupling, in PySCF (17 atoms): 5,921 s on 16 vCPUs (AMD EPYC).", "ωB97X-D3(BJ) relaxations of an anion, with its vibrations, and its single points in four functionals and with spin–orbit coupling, in PySCF (17 atoms): 8,619 s on 16 vCPUs (AMD EPYC).", "ωB97X-D3(BJ) relaxations of a neutral species, with its vibrations, and its single points in four functionals and with spin–orbit coupling, and its ions at that structure, its Hartree–Fock orbitals and its dipole in small fields, in PySCF (4 atoms): 63 s on 4 vCPUs (AMD EPYC).", "ωB97X-D3(BJ) relaxations of a cation, with its vibrations, and its single points in four functionals and with spin–orbit coupling, in PySCF (4 atoms): 135 s on 4 vCPUs (AMD EPYC).", "ωB97X-D3(BJ) relaxations of an anion, with its vibrations, and its single points in four functionals and with spin–orbit coupling, in PySCF (4 atoms): 226 s on 4 vCPUs (AMD EPYC)."]}